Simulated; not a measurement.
{"title": "Diffusion of Ta through Mo₃Al, by Mo vacancies", "series": ["Guests in Mo₃Al, on the Mo site", "Ta in intermetallic compounds, on a host atom's site"], "method": "Plane-wave PAW DFT in our DFT code, in a neutral periodic cell of the ideal crystal, of fixed size, at 0 K, with no zero-point energy or spin–orbit coupling. The learned potential PET-MAD-S 1.6 proposed starting structures, and gives none of the values. r²SCAN relaxed them with quicker settings: a 2×2×2 k-mesh, a smearing of 0.2 eV, coarser grids, larger cores for a host's late metals, and plane waves that fade out around 390 eV. r²SCAN's energies are single points at those structures, on a 5×5×5 mesh (interpolated from a coarser one) with that cutoff at 450 eV and a search for lower electronic and magnetic states, and are extrapolated from a smearing of 0.1 eV to none. PBEsol, RPBE and optB86b-vdW gave single points on the coarse mesh, with spin only where r²SCAN has moments and with those structures stretched to each one's own lattice, and take r²SCAN's correction for the mesh. Tantalum has 13 valence electrons.", "search": "The potential found 10 forms and tried 53 paths between them. r²SCAN then made 11 relaxations, screened the saddles that could matter by single points, and made 12 climbing-image elastic bands, from bent starts. No saddle's vibrations were calculated. The search allows one vacancy, within 4.7 Å of the guest, and at most one host atom on a wrong site, so it leaves out clusters of vacancies. This is diffusion through the perfect lattice, while in a real film grain boundaries are often much faster.", "definitions": "The migration barrier is the highest saddle of the lowest path found on which the guest can travel without end, over the defect's lowest form. The pair has to travel as a whole, so the vacancy must also get round the guest, or leave it and come back. A binding energy is positive where the two attract. The activation energies are the highest saddle over the lone guest on its site, with and without the cost of making the vacancy, and hold at low temperature while few guests are paired. But where a vacancy costs less than the binding energy, most guests on these sites are paired in equilibrium, so the one with equilibrium vacancies counts from the pair, and equals the migration barrier. Clusters aren't allowed for. A guest that prefers another sort of site has to pay that difference too. A removed host atom goes to a reservoir at either of two limits. Each is where the host meets that pure element (body-centred cubic Mo; face-centred cubic Al) or, if that comes first, where the other element's vacancies cost nothing. Each method has its own limits, which are named as in r²SCAN. These are outer bounds, which ignore antisites, the host's other compounds and any that the guest would form. A relaxation volume is by how much the defect would swell a free crystal, and directions are on the conventional cell's three axes.", "known_errors": "Against measurements, the main method's activation energies with equilibrium vacancies, taken at a pure element's chemical potential or midway between the two and not at these records' narrower limits, were 51% off on average (2.25 eV, and at worst 101% too high, for Mo in MoSi₂) for 10 cases in TiC, ZrC, NbC, NiAl, MoSi₂, TiSi₂, CoSi₂ and TiN, and 9 were too high. That misses our mark for the values. The other functionals erred alike. The cell's size and the search's limits explain a part. The rest, which wasn't tested, is probably that real samples are off stoichiometry, and diffuse by clusters of defects or along boundaries. So diffusion in a real film may be many decades faster. The barrier wasn't checked apart from the other terms. In tests, a final mesh 1.6 times as dense moved 9 barriers by 0.01 eV on average (0.4% of their size, and 0.03 eV at most), and 21 vacancies' formation energies by 0.03 eV on average (1.4% of their size, and 0.13 eV at most). Cells of twice the size moved 14 barriers by 0.09 eV on average (3.0% of their size, and 0.39 eV at most), and 12 vacancies' formation energies by 0.07 eV on average (2.3% of their size, and 0.29 eV at most). VASP in our DFT code's place moved 7 barriers by 0.01 eV on average (0.3% of their size, and 0.02 eV at most), and 4 vacancies' formation energies by 0.01 eV on average (0.3% of their size, and 0.02 eV at most). The search can miss a lower path or form. Of 53 routes that a test searched again, twice as hard and with other potentials, 4 ended with a saddle or a resting form over 0.1 eV lower, and 2 with one that much higher, by up to 23% of the barrier. Binding energies are less sure in proportion. The denser mesh moved 7 of them by 0.03 eV on average (9% of their size, and 0.06 eV at most), and the larger cells moved 10 by 0.04 eV (10%, and 0.14 eV at most).", "doubts": ["Some of these results are doubtful; see the notes after them."], "host": {"name": "Mo₃Al", "structure": "Cr₃Si type (A15)", "space_group": "Pm-3n (223)", "r²SCAN lattice constants, Å": [4.947, 4.947, 4.947], "r²SCAN bulk modulus, GPa": 235, "supercell": "128 sites, at least 13.99 Å from their images", "formation energy, eV per atom": {"r²SCAN": -0.26, "PBEsol": -0.24, "RPBE": -0.23, "optB86b-vdW": -0.23}, "r²SCAN mean Bader charges, e": {"Mo": -0.39, "Al": 1.18}, "r²SCAN chemical potentials, in eV from the pure elements'": {"Mo-rich": {"Mo": 0.0, "Al": -1.03}, "Al-rich": {"Mo": -0.34, "Al": 0.0}}}, "values": {"migration barrier, eV": {"r²SCAN": 3.72, "PBEsol": 3.71, "RPBE": 3.47, "optB86b-vdW": 3.56}, "vacancy's formation energy, eV": {"against pure Mo": {"r²SCAN": 3.36, "PBEsol": 3.35, "RPBE": 3.05, "optB86b-vdW": 3.2}, "Mo-rich": {"r²SCAN": 3.36, "PBEsol": 3.35, "RPBE": 3.05, "optB86b-vdW": 3.2}, "Al-rich": {"r²SCAN": 3.02, "PBEsol": 3.03, "RPBE": 2.74, "optB86b-vdW": 2.9}}, "activation energy with equilibrium vacancies, eV": {"Mo-rich": {"r²SCAN": 6.91, "PBEsol": 6.88, "RPBE": 6.35, "optB86b-vdW": 6.6}, "Al-rich": {"r²SCAN": 6.57, "PBEsol": 6.56, "RPBE": 6.04, "optB86b-vdW": 6.3}}, "binding energy of the lowest pair, eV": {"r²SCAN": 0.17, "PBEsol": 0.18, "RPBE": 0.17, "optB86b-vdW": 0.17}, "activation energy at a fixed concentration of vacancies, eV": {"r²SCAN": 3.55, "PBEsol": 3.54, "RPBE": 3.3, "optB86b-vdW": 3.39}, "r²SCAN binding energy of a pair 4.63 Å apart, partly with the quicker settings, eV": -0.02, "the path's highest hop that moves the guest": {"in which": "the guest moves 2.55 Å", "its top over the lowest pair, eV": {"r²SCAN": 3.55, "PBEsol": 3.44, "RPBE": 3.28, "optB86b-vdW": 3.37}}, "directions": "That barrier is for travel along [1 0 0] or any equivalent. A vacancy that goes further than 4.7 Å from the guest wasn't tried, and might open more directions at that barrier.", "migration barrier in all three dimensions (an upper bound), eV": {"r²SCAN": 3.79, "PBEsol": 3.71, "RPBE": 3.51, "optB86b-vdW": 3.58}, "agreement": "r²SCAN, PBEsol, RPBE and optB86b-vdW put the migration barrier from 3.47 to 3.72 eV, a spread of 7% of r²SCAN's value."}, "rates": {"about": "Each is log₁₀ of a rate in s⁻¹, as ν exp(−E/kT) with that functional's energy. ν is 4 THz, the frequency in a sine-shaped well of the limiting hop's r²SCAN height, length and mass. That leaves out the entropy and the number of equivalent hops, which can add two or more decades, and an error of 0.1 eV is 0.75 decades at 400 °C.", "one pair's passages over the highest saddle": {"100 °C": {"r²SCAN": -37.7, "PBEsol": -37.5, "RPBE": -34.3, "optB86b-vdW": -35.5}, "400 °C": {"r²SCAN": -15.3, "PBEsol": -15.2, "RPBE": -13.4, "optB86b-vdW": -14.1}, "800 °C": {"r²SCAN": -4.9, "PBEsol": -4.8, "RPBE": -3.7, "optB86b-vdW": -4.1}}}, "the lowest form, in r²SCAN": {"form": "The guest is on a site of Mo, 0.15 Å from its centre. Empty site: Mo (2.3 Å from the guest).", "guest's nearest atoms' distances, Å": {"Mo": [2.6, 2.99, 2.99, 2.99, 3.0, 3.08, 3.08, 3.08, 3.08], "Al": [2.73, 2.73, 2.83, 2.83]}, "guest's Bader charge, e": 0.52, "guest's Bader volume, Å³": 17.7, "guest's moment, μB": 0.0, "relaxation volume, Å³": -1.9, "atoms around the guest (x y z from it, Å)": "Mo 2.60 0.00 0.00; Al -1.14 0.00 -2.49; Al -1.14 0.00 2.49; Al 1.39 2.46 0.00; Al 1.39 -2.47 0.00; Mo -1.06 2.51 -1.24; Mo -1.06 2.51 1.24; Mo -1.06 -2.51 -1.24; Mo -1.06 -2.51 1.24; Mo 1.36 1.23 -2.47; Mo 1.36 -1.24 -2.47; Mo 1.36 1.23 2.47; Mo 1.36 -1.24 2.47"}, "the highest saddle, in r²SCAN": {"on a hop in which": "an atom of Mo moves 2.25 Å", "that atom's nearest atoms' distances, Å": {"Al": [2.52], "Ta": [2.57], "Mo": [2.78, 2.83, 2.87, 2.95]}, "guest's nearest atoms' distances, Å": {"Mo": [2.57, 2.73, 2.73, 2.8, 2.8, 2.81, 2.81, 2.84, 2.85, 2.92], "Al": [2.79]}, "guest's Bader charge, e": 0.42, "guest's Bader volume, Å³": 16.0, "guest's moment, μB": 0.0, "relaxation volume, Å³": 0.9, "atoms around the guest (x y z from it, Å)": "Mo 0.00 2.57 0.10; Mo -2.46 0.01 -1.18; Mo 2.46 0.02 -1.18; Al 0.00 -1.25 -2.49; Mo -2.48 0.01 1.30; Mo 2.48 0.01 1.30; Mo -1.24 -2.52 0.05; Mo 1.25 -2.52 0.05; Mo 0.00 -1.23 2.56; Mo 0.00 1.27 -2.55; Mo 0.00 1.24 2.65"}, "path": {"about": "Energies here are r²SCAN's with the quicker settings, over form A, which is the lowest with the final ones. These hops can be repeated without end, and each round advances the guest by 2.47 Å along [1 0 0] on average.", "forms": {"A": {"energy, eV": 0.0, "form": "The guest is on a site of Mo, 0.15 Å from its centre. Empty site: Mo (2.3 Å from the guest)."}, "B": {"energy, eV": 0.2, "form": "The guest is on a site of Mo, 0.03 Å from its centre. Empty site: Mo (4.6 Å from the guest)."}, "C": {"energy, eV": 1.39, "form": "The guest is on a site of Mo, 0.09 Å from its centre. Empty or shared site: Al (2.7 Å from the guest). An atom of Al (4.5 Å from the guest) stands on a site of Mo."}, "D": {"energy, eV": 2.09, "form": "The guest is on a site of Al, 0.14 Å from its centre. Empty or shared site: Mo (2.6 Å from the guest). An atom of Al (2.8 Å from the guest) stands on a site of Mo."}}, "hops": [{"from": "B", "to": "B", "in which": "an atom of Mo moves 3.11 Å", "top, eV": 3.62}, {"from": "B", "to": "C", "in which": "an atom of Al moves 2.6 Å", "top, eV": 1.86}, {"from": "C", "to": "D", "in which": "the guest moves 2.55 Å", "top, eV": 3.51}, {"from": "D", "to": "D", "in which": "an atom of Mo moves 2.25 Å", "top, eV": 3.68}, {"from": "D", "to": "C", "in which": "the guest moves 2.55 Å", "top, eV": 3.51}, {"from": "C", "to": "B", "in which": "an atom of Al moves 2.6 Å", "top, eV": 1.86}]}, "notes_on_the_results": {"doubts": ["A host atom's hop limits the path, and atoms can take wrong sites well under its top. Cycles with two host atoms on wrong sites weren't tried, so the barrier is an upper bound."]}, "run_times": ["r²SCAN relaxation of the perfect supercell, in our DFT code (128 atoms): 73 s on 16 vCPUs (AMD EPYC).", "r²SCAN single points at the full cutoff, on the fine mesh with a search for lower electronic states, and on the coarse mesh, in our DFT code, 11 runs (127 to 128 atoms): 38 to 56 s each on one H100.", "single points in PBEsol, RPBE, optB86b-vdW, in our DFT code, 4 runs (127 to 128 atoms): 11 to 49 s each on one H100.", "relaxations of a reference crystal or molecule in each functional, in our DFT code, 8 runs (1 to 8 atoms): 5 to 21 s each on 8 vCPUs (AMD EPYC).", "a search for forms and paths with the learned potential PET-MAD-S 1.6, which only proposes structures (127 atoms): 629 s on 8 vCPUs (AMD EPYC).", "a stretch of the search for the lowest path, which is many r²SCAN relaxations and elastic bands, in our DFT code (127 atoms): 264 s on one H100.", "a search for single sites' forms with the learned potential PET-MAD-S 1.6, which only proposes structures, 2 runs (127 to 128 atoms): 105 to 300 s each on 4 vCPUs (AMD EPYC).", "r²SCAN relaxations of one site, in our DFT code, 2 runs (127 to 128 atoms): 239 to 251 s each on 8 vCPUs (AMD EPYC)."]}